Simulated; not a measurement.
{"formula": "CaCu2Sn2", "space_group": "C2/m", "property": "surface energy and work function", "of": {"face": "(4 0 -1)", "termination": "Cu, with CaSn2 at 0.47 Å beneath it as cut"}, "method": {"name": "r²SCAN on a slab", "program": "dft", "known_error": "In our r²SCAN tests, work functions were 0.2 eV too low on average and up to 0.7 (37 faces of 16 crystals), and five elements' mean surface energies within 21% of measurement; compounds' are untested."}, "notes": ["The surface stress is rough: in our test on one face of a metal, it went from 0.8 to 1.9 N/m with the mesh and the thickness.", "The cut breaks 15.0 Ca–Cu (3.12 to 3.27 Å), 10.0 Ca–Sn (3.62 Å), 5.0 Cu–Sn (2.61 Å) and 2.5 Sn–Sn (3.00 Å) bonds per nm², for the two new faces together.", "The slab is bare and stoichiometric. A learned potential (PET-OMat) chose its cut and starting positions, from which r²SCAN relaxed it. A reconstruction may have been missed, and no other thickness was tried.", "The values leave out spin–orbit coupling."], "caution": "The crystal's structure or ground state is in some doubt; see the notes after the results.", "structure": {"cell": {"a": 10.97, "b": 4.2, "c": 4.806, "beta": 107.44}, "sites": [["Ca", "2a", 0, 0, 0], ["Cu", "4i", 0.2613, 0, 0.8656], ["Sn", "4i", 0.3571, 0, 0.4301]], "relaxed_in": "r²SCAN", "starting_structure": "a calculated one from the Materials Project", "slab": {"atoms": 30, "thickness_A": 15.8, "surface_cell": {"a": 4.2, "b": 9.76, "gamma": 77.6}}}, "values": {"surface_energy_J_per_m2": 0.65, "work_function_eV": 3.83, "tensile_surface_stress_averaged_over_directions_N_per_m": 0.6, "outer_atoms_move_out_from_slab_middle_A": {"Cu": -0.3}}, "ground_state": {"method": "r²SCAN", "program": "dft", "energy_above_hull_meV_per_atom": 0, "magnetic_order": "none"}, "notes_on_the_results": {"notes": ["The remaining notes are on the crystal's structure and ground state.", "Learned potentials relaxed some other structures of this formula and put them higher, and DFT didn't calculate them, so one may still be lower."]}, "run_times": {"this_property": ["The learned potential PET-OMat, first guess at the structure, which DFT may not use (5 atoms): 9 s on 4 vCPUs (AMD EPYC).", "The learned potential PET-OMat, screening and relaxations of candidate slabs, 3 runs (at most 112 atoms): from 29 s (1 face) to 2.8 min (14 faces) on 16 vCPUs (AMD EPYC), summing to 3.9 min.", "r²SCAN relaxation in a fixed cell, 4 runs (cell with vacuum): from 44 s (15 atoms, 72 k-points, 5 steps) to 55 s (30 atoms, 40 k-points, 4 steps) on 16 vCPUs (AMD EPYC), summing to 3.5 min.", "r²SCAN single point, 8 runs: from 15 s (5 atoms, 2,028 k-points) to 99 s (30 atoms, 84 k-points, cell with vacuum) on 16 vCPUs (AMD EPYC), summing to 6.4 min.", "Together these used 3.7 vCPU-hours.", "These runs were for 4 cuts of its faces together."]}}